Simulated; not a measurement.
{"formula": "InGa3O6", "space_group": "Cm", "property": "Seebeck coefficient against doping and temperature", "of": {"carriers": "holes"}, "method": {"name": "Boltzmann equation at a constant relaxation time, on HSE06's bands with spin–orbit coupling, as our own script fitted them to its levels and r²SCAN's", "program": "The DFT code and BoltzTraP2 26.3.1"}, "notes": ["BoltzTraP2 interpolated the bands from 554 k-points that symmetry leaves distinct, and misses further points near the edges by about 1 meV.", "Each mass is that of one parabolic band with as many holes and the same conductivity or Seebeck coefficient.", "While one sign of carrier conducts, the coefficient depends on how the relaxation time changes with energy, and not on its length. The second set of values has scattering in proportion to the density of states, which in doped crystals missed measurements by more, nearly always falling short, and sometimes had the wrong sign.", "Doping only moves the Fermi level in the static crystal's bands, which is crude at 10²¹ per cm³. Phonon drag and polarons are left out, and whether the crystal can be so doped or so heated isn't calculated.", "The remaining notes are on the crystal's structure and ground state.", "The gap of an oxide of Zn, Cd, In or tetravalent Sn in r²SCAN is often half the real one."], "caution": "Some of these results are doubtful; see the notes after them.", "structure": {"cell": {"a": 11.506, "b": 3.174, "c": 6.763, "beta": 109.02}, "sites": [["In", "2a", 0, 0, 0], ["Ga", "2a", 0.2506, 0, 0.656], ["Ga", "2a", 0.4943, 0, 0.5226], ["Ga", "2a", 0.7876, 0, 0.2452], ["O", "2a", 0.3602, 0, 0.9164], ["O", "2a", 0.3065, 0, 0.4133], ["O", "2a", 0.6669, 0, 0.5822], ["O", "2a", 0.6329, 0, 0.074], ["O", "2a", 0.9572, 0, 0.291], ["O", "2a", 0.9924, 0, 0.6826]], "relaxed_in": "r²SCAN", "starting_structure": "a calculated one from the Alexandria database"}, "values": {"net_doping_per_cm3": [1e+18, 1e+19, 1e+20, 1e+21], "seebeck_coefficient_microvolt_per_K": {"300 K": [701, 503, 304, 106], "600 K": [759, 561, 362, 167], "900 K": [804, 605, 407, 213]}, "seebeck_coefficient_with_scattering_by_density_of_states_microvolt_per_K": {"300 K": [692, 493, 296, 97], "600 K": [736, 537, 338, 135], "900 K": [767, 568, 370, 170]}, "seebeck_coefficient_by_axis_microvolt_per_K": {"best conducting": {"300 K": [701, 502, 304, 105], "600 K": [756, 557, 359, 162], "900 K": [795, 597, 399, 203]}, "second": {"300 K": [714, 516, 318, 123], "600 K": [792, 594, 396, 206], "900 K": [868, 670, 472, 283]}, "third": {"300 K": [682, 484, 291, 163], "600 K": [894, 696, 501, 322], "900 K": [950, 752, 553, 354]}}, "conductivity_over_relaxation_time_1e18_per_ohm_m_s": {"300 K": [0.016, 0.16, 1.6, 15], "600 K": [0.014, 0.14, 1.4, 12], "900 K": [0.011, 0.11, 1.1, 10]}, "conductivity_over_relaxation_time_by_axis_1e18_per_ohm_m_s": {"best conducting": {"300 K": [0.046, 0.46, 4.6, 43], "600 K": [0.038, 0.38, 3.8, 34], "900 K": [0.029, 0.29, 2.9, 27]}, "second": {"300 K": [0.0028, 0.028, 0.28, 2.9], "600 K": [0.0027, 0.027, 0.27, 2.7], "900 K": [0.0027, 0.027, 0.27, 2.7]}, "third": {"300 K": [0.00023, 0.0023, 0.022, 0.18], "600 K": [0.00031, 0.0031, 0.031, 0.36], "900 K": [0.0005, 0.005, 0.05, 0.55]}}, "fermi_level_below_the_valence_band_top_eV": {"300 K": [-0.16, -0.1, -0.04, 0.05], "600 K": [-0.36, -0.24, -0.12, 0.02], "900 K": [-0.58, -0.4, -0.22, -0.03]}, "conductivity_mass_in_electron_masses": {"300 K": [1.7, 1.7, 1.7, 1.8], "600 K": [2.1, 2.1, 2.1, 2.3], "900 K": [2.6, 2.6, 2.6, 2.8]}, "seebeck_mass_in_electron_masses": {"300 K": [5.0, 5.0, 4.9, 3.9], "600 K": [3.9, 3.9, 3.9, 3.6], "900 K": [3.7, 3.7, 3.7, 3.6]}, "highest_power_factor_over_relaxation_time_1e10_W_per_m_K2_s": {"300 K": 22, "600 K": 35, "900 K": 45}, "doping_at_that_power_factor_per_cm3": {"300 K": 4e+20, "600 K": 9e+20, "900 K": 1e+21}, "seebeck_coefficient_at_that_power_factor_microvolt_per_K": {"300 K": 179, "600 K": 179, "900 K": 213}, "gap_of_these_bands_eV": 3.35}, "ground_state": {"method": "r²SCAN", "program": "dft", "energy_above_hull_meV_per_atom": 96, "magnetic_order": "none"}, "notes_on_the_results": {"notes": ["The bands are r²SCAN's, corrected by a fit to HSE06's own levels at 74 k-points. Near the edges the fit misses a point that is left out of it by about 8 meV, on average.", "The bands have a gap of 3.35 eV, against a gap of 2.34 eV in r²SCAN with spin–orbit coupling.", "Within 0.3 eV of their top, the valence bands have maxima at the zone-boundary point k = (0.5, 0.5, −0.5) (one valley), at the zone-boundary point k = (1, 0, 0) (one valley, 0.23 eV lower) and at the zone-boundary point k = (1, 0, −0.5) (one valley, 0.23 eV lower). Here k is in the reciprocal axes of the conventional cell. Valleys with a barrier of under 15 meV between them count as one.", "The values without an axis are for grains of all orientations side by side. In so low a symmetry the axes are the conductivity's principal ones, which are found anew at each doping and temperature. It can conduct under 5% as well along the third as it does at best, so the coefficient there is of little use.", "The highest power factor is sought among the dopings of 10¹⁷ to 10²¹ per cm³ that give the coefficient the carriers' own sign, and leave the Fermi level within 0.5 eV of the gap. At 900 K it is still rising at one of those limits.", "The remaining notes are on the crystal's structure and ground state.", "The crystal's relaxation moved far from the starting structure."], "on_the_method": {"known_error": "In our only tests with gaps over 1 eV in r²SCAN, on three oxides and TiCoSb, whose gaps reach 2.2 eV, it fell short of all 14 measured coefficients, typically by a third."}}, "run_times": {"this_property": ["r²SCAN+SOC single point with band energies, 8 runs (10 atoms, 96 k-points): from 10 s (bands at 13 k-points) to 24 s (bands at 123 k-points) on 16 vCPUs (AMD EPYC), summing to 2.4 min.", "Gaussian-process model of a hybrid's correction to the bands, 4 runs: 3 to 8 s each on 4 vCPUs (Intel Xeon), summing to 22 s.", "HSE06+SOC single point with band energies, 3 runs (10 atoms, 36 k-points, light settings): from 69 s (bands at 19 k-points) to 93 s (bands at 23 k-points) on 16 vCPUs (AMD EPYC), summing to 4.0 min.", "BoltzTraP2, band interpolation and Boltzmann transport (10 atoms, 14 bands, 554 irreducible k-points): 13 s on 4 vCPUs (Intel Xeon).", "BoltzTraP2, band interpolation and search for valleys (10 atoms, 14 bands, 554 irreducible k-points): 8 s on 4 vCPUs (Intel Xeon).", "Together these used 1.7 vCPU-hours."]}}